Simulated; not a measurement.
{"formula": "HfZrFeCo", "space_group": "F-43m", "property": "Bader charges", "method": {"name": "r²SCAN, with Bader's analysis of the density", "program": "our DFT code", "known_error": "In our tests on over 100 crystals, our DFT code's and VASP's mean charges of an element differed by 0.01 e in the median, and by about 0.3 e at most, in perchlorates, where our DFT code's match a calculation with all the electrons."}, "notes": ["A Bader charge is not an oxidation state: in a salt it's usually smaller, and in an alloy it also counts how the atoms share the space.", "Our own script averages the atoms' charges, and gives any maximum of the density on a bond between two like atoms of a non-metal or metalloid to those atoms.", "Electrons between the atoms, as in an electride, count as an atom's unless the density has a maximum there.", "The values leave out spin–orbit coupling.", "The remaining notes are on the crystal's structure and ground state.", "r²SCAN puts the magnetic metals Cr, Fe and Co too low in energy beside many of their compounds, so one that has been made can seem unstable, most of all where that element is among its competing phases.", "r²SCAN can give a metal moments that are too large, or that the real one lacks, and can choose the wrong order."], "structure": {"cell": {"a": 6.352}, "sites": [["Hf", "4a", 0, 0, 0], ["Zr", "4b", 0.5, 0.5, 0.5], ["Fe", "4c", 0.25, 0.25, 0.25], ["Co", "4d", 0.75, 0.75, 0.75]], "relaxed_in": "r²SCAN", "starting_structure": "a calculated one from the Alexandria database"}, "values": {"mean_charges_e": {"Hf": 1.27, "Zr": 1.35, "Fe": -1.32, "Co": -1.3}, "mean_basin_volumes_Å3": {"Hf": 14.5, "Zr": 13.9, "Fe": 18.0, "Co": 17.7}}, "ground_state": {"method": "r²SCAN", "program": "our DFT code", "energy_above_hull_meV_per_atom": 53, "magnetic_order": "ferromagnetic"}, "run_times": {"this_property": ["Our DFT code, r²SCAN single point with Bader charges (4 atoms, 15×15×15 k-mesh, spin-polarised): 76 s on 4 vCPUs (AMD EPYC)."]}}